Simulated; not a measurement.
{"formula": "K3TlU2Se6", "space_group": "C2/m", "property": "relaxed structure and formation energy", "method": {"name": "r²SCAN+rVV10", "program": "dft", "known_error": "On compounds of Pa to Cm in our tests, with or without rVV10, it missed over 50 measured formation enthalpies by 0.07 to 0.08 eV per atom and 147 volumes by 2.2% on average. Its competing phases and elements may have used any of our builds. Put on one zero, their energies agreed within 0.13 meV per atom in nine of ten, but about one magnetic run in fifty ended in another state."}, "notes": ["A learned potential took the relaxation's first steps, and DFT finished it. No distortion of lower symmetry was looked for, except any that an order of spins or orbitals brings, so the crystal may be unstable against one.", "The values with spin–orbit coupling rest on a further run, with no atom moved and the spins started along c. All the others leave it out. With Pa to Cm we haven't tested the coupling's effect on the formation energy against measurement, and it can differ much between functionals and between programs.", "The hull is built from a list of measured and predicted phases of these elements, in the same method. Most of those were relaxed by a learned potential and then loosely by DFT, which in a few left the potential's cell as it was.", "In our tests the cohesive energies of Th to Cm missed by up to 1 eV per atom.", "Without spin–orbit coupling, which lowers free atoms of Tl, Pb, Bi and Po, the cohesive energy is too high.", "A label such as K1 counts that element's sites, in the structure's order.", "The formation energy is relative to bcc K, hcp Tl, α-U and trigonal Se.", "Our list of phases has no other structure of this formula, so none was compared.", "A partly filled 5f shell has several states in r²SCAN, and a calculation can end in one that is up to 0.1 eV per atom above the lowest, with another gap and another ranking of the magnetic orders.", "The moments on uranium are the spins alone, without the orbital moment, which opposes the spin and is usually as large or larger. The real moments on uranium, and their order, may be quite different, or they may vanish.", "Uranium has no stable isotope, so this crystal is radioactive.", "r²SCAN+rVV10 can choose the wrong magnetic order, or give one to a crystal that really has none."], "caution": "Some of these results are doubtful; see the notes after them.", "structure": {"cell": {"a": 19.234, "b": 4.317, "c": 9.143, "beta": 103.29}, "sites": [["K", "2a", 0, 0, 0], ["K", "4i", 0.3479, 0, 0.6592], ["Tl", "2c", 0, 0, 0.5], ["U", "4i", 0.3312, 0, 0.1663], ["Se", "4i", 0.1747, 0, 0.6314], ["Se", "4i", 0.177, 0, 0.0598], ["Se", "4i", 0.4746, 0, 0.2352]], "relaxed_in": "r²SCAN+rVV10", "before_relaxation": {"source": "a calculated one from the Alexandria database", "space_group": "C2/m", "cell": {"a": 19.527, "b": 4.287, "c": 9.348, "beta": 104.2}, "sites": [["K", "2a", 0, 0, 0], ["K", "4i", 0.3469, 0, 0.6582], ["Tl", "2c", 0, 0, 0.5], ["U", "4i", 0.3308, 0, 0.1623], ["Se", "4i", 0.1749, 0, 0.6375], ["Se", "4i", 0.1775, 0, 0.0548], ["Se", "4i", 0.4734, 0, 0.2348]]}}, "values": {"formation_energy_eV_per_atom": -1.436, "energy_above_hull_meV_per_atom": 27, "cohesive_energy_eV_per_atom": 4.22, "band_gap_eV": 0.55, "gap_is_direct": false, "least_direct_gap_eV": 0.56, "density_g_per_cm3": 5.72, "volume_Å3_per_atom": 30.79, "magnetic_order": "ferromagnetic", "kind_of_order_is_decided_in_this_method": false, "net_moment_μB_per_formula_unit": 4.0, "formation_energy_with_spin_orbit_eV_per_atom": -1.427, "band_gap_with_spin_orbit_eV": 0.48, "dimensions_of_bonding": 3, "is_polar": false, "nearest_neighbours_Å": {"U–Se": 2.68, "K–Se": 3.16, "Tl–Se": 3.2}, "neighbours": {"K1": "6 Se (4 at 3.16 and 2 at 3.32 Å) [KSe₆ octahedron, angles 78 to 102°]", "K2": "6 Se at 3.28 to 3.47 Å [KSe₆ octahedron, angles 75 to 100°]", "Tl": "6 Se (4 at 3.20 and 2 at 3.30 Å) [TlSe₆ octahedron, angles 76 to 104°]", "U": "6 Se at 2.68 to 2.97 Å [USe₆ octahedron, uneven bonds, angles 83 to 98°]", "Se1": "2 U at 2.86 Å (98° apart), 3 K (1 at 3.28 and 2 at 3.37 Å) and 1 Tl at 3.30 Å", "Se2": "3 U (1 at 2.90 and 2 at 2.97 Å) and 3 K (1 at 3.32 and 2 at 3.47 Å)", "Se3": "1 U at 2.68 Å, 3 K (2 at 3.16 and 1 at 3.33 Å) and 2 Tl at 3.20 Å"}, "lowest_mixture_of_other_formulas": [{"formula": "K2USe3", "space_group": "C2/m", "share_of_atoms": 0.75, "formation_energy_eV_per_atom": -1.606, "structure_is_by_analogy": true}, {"formula": "Tl2USe3", "space_group": "Fddd", "share_of_atoms": 0.25, "formation_energy_eV_per_atom": -1.031, "structure_is_from": "Alexandria"}], "energy_above_that_mixture_meV_per_atom": 27}, "notes_on_the_results": {"notes": ["Through its 6 Se, Tl shares edges with 2 Tl and 4 U. Through its 6 Se, U shares edges with 2 Tl and 4 U. That count leaves out K.", "The magnetic order is undecided, since an order that lay near or below parallel spins in rougher runs has no final run on this structure.", "Relaxing the crystal in its magnetic order failed or led to another order, so its structure is not its own minimum.", "A distortion to a lower symmetry strains the crystal by up to 0.3%, which is averaged out in the structure that is given.", "The band gap is indirect, from Γ to a point near k = (0.01, 0.12, 0). At their nearest, the two edges' k-points lie 0.18 Å⁻¹ apart. Both edges of the gap belong to the majority spin. The least direct gap within one spin lies at Γ. r²SCAN puts the filled 5f levels of uranium too high and the empty ones too low, so the real gap may be much wider than r²SCAN's. Here k is in the reciprocal axes of the conventional cell.", "Spin–orbit coupling changes the gap by at most a third, and on average narrows the direct gaps by under a third of the least one, so the bands are taken not to be inverted by it."]}, "run_times": {"relaxation_and_ground_state": ["The learned potential PET-OMat, first guess at the structure, which DFT may not use (12 atoms): 8 s on 4 vCPUs (AMD EPYC).", "r²SCAN+rVV10 single point (12 atoms, 24 k-points, spin-polarised): 3.1 min on 4 vCPUs (Intel Xeon).", "r²SCAN+rVV10 single point, 8 runs (spin-polarised): from 2.0 min (12 atoms, 144 k-points, light settings) to 11 min (24 atoms, 54 k-points) on 16 vCPUs (Intel Xeon), summing to 40 min.", "r²SCAN+rVV10 relaxation, 6 runs (spin-polarised): from 6.5 min (12 atoms, 288 k-points, 4 steps) to 30 min (24 atoms, 144 k-points, 4 steps) on 16 vCPUs (Intel Xeon), summing to 89 min.", "r²SCAN+rVV10 relaxation, 5 runs (24 atoms, spin-polarised): from 7.7 min (54 k-points, 2 steps) to 91 min (144 k-points, 5 steps) on 32 vCPUs (Intel Xeon), summing to 3.3 h.", "r²SCAN+rVV10 single point, 14 runs: from 11 s (12 atoms, 144 k-points, light settings) to 3.7 min (24 atoms, 80 k-points, spin-polarised, light settings) on 16 vCPUs, summing to 23 min.", "r²SCAN+rVV10 relaxation, with its SCF unconverged, 3 runs (24 atoms, spin-polarised): from 13 min (36 k-points) to 50 min (144 k-points) on 16 vCPUs (Intel Xeon), summing to 80 min.", "r²SCAN+rVV10 single point with band energies, 3 runs (12 atoms, spin-polarised): from 32 s (36 k-points, bands at 20 k-points) to 1.7 min (120 k-points, bands at 47 k-points) on 16 vCPUs (Intel Xeon), summing to 3.5 min.", "r²SCAN+rVV10+SOC single point with band energies, 2 runs (12 atoms, 36 k-points): 95 s (bands at 20 k-points) and 2.5 min (with a search for the band edges over many further k-points) on 16 vCPUs (Intel Xeon).", "Together these used 169 vCPU-hours."]}}